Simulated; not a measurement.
{"material": "amorphous SiO₂/largely crystalline HfO₂ with an oxide layer of 75% Li and 25% Mo", "family": "dipole layers between amorphous silica and largely crystalline hafnia", "design": {"dopant": "Mo", "codopant": "Li", "share": 75}, "added_cations_1e14_per_cm2": {"Li": 5.44, "Mo": 1.81}, "method": "Learned potentials made this structure. NEP89 quenched the two films, and PET-MAD relaxed them, and then, with every mass set to 25 u, melted the middle of the stack at 5000 K, held it at 3200 K for 4.5 ps, cooled it to 1400 K in 9 ps and then to 100 K, and relaxed it. r²SCAN at 500 eV (PAW, Γ point, dipole correction) then relaxed it for up to 12 steps, towards 0.12 eV/Å. Atoms tagged 0 stayed where the potentials put them, and those tagged 2 moved as one body. The undoped stacks' and crystalline oxides' values were calculated beforehand in the DFT code, with the same PAW files. A threshold shift is the vacuum step of a blank, which is the same stack with a layer of HfO₂, less this stack's.", "check_against_measurements": "This method missed its check: for six elements, differences between mean shifts were 0.32 V off, where 0.25 was allowed and predicting no change gives 0.44. That supports a large change's direction, and not its size. The other quantities are unchecked. No measured shift was compared for Li. No measured shift was compared for Mo.", "limits": "There is no silicon channel, gate metal or fixed charge, and the layer was put at the interface by hand. The potentials have no explicit long-range electrostatics. PET-MAD's energies favour large dipoles more than r²SCAN's do, so it probably exaggerates differences between layers. The slab's free faces can set its gap. The melt's height is fixed by an assumed volume for each oxide, which the added thickness mostly repeats.", "note": "This is one small glass. Its step scatters from glass to glass by 0.6 to 1.2 V, depending on the layer, so only the mean of many is a prediction. A state's shares are as the DFT code divides it among the atoms, and another division would give other shares.", "zero_of_the_shifts": "The blank only adds HfO₂ to HfO₂, which should shift nothing, yet its vacuum step lies 0.26 ± 0.05 V from that of the stack with no layer, for an unknown cause. So the zero of these shifts is unsure by about that much, and those from the blank were mostly more negative than the measured ones.", "threshold_shift_of_all_cells_V": {"mean": -0.818, "standard_error": 0.082, "cells": 128, "mean_from_the_stack_with_no_layer": -0.553}, "r2SCAN": {"vacuum_step_hafnia_less_silica_eV": -2.278, "slab_gap_eV": 1.895, "highest_filled_state_shares": {"Si": 0.05, "O": 0.93, "Hf": 0.0, "Li": 0.02, "Mo": 0.0}, "lowest_empty_state_shares": {"Si": 0.02, "O": 0.39, "Hf": 0.01, "Li": 0.0, "Mo": 0.57}, "threshold_shift_V": 0.673, "largest_force_left_eV_per_angstrom": 0.136, "dopants": {"Li": {"effective_coordination_number": 2.81, "oxygen_bond_angstrom": 1.928, "share_of_its_oxygens_on_Si": 0.71, "share_of_its_oxygens_on_Hf": 0.29}, "Mo": {"effective_coordination_number": 3.88, "oxygen_bond_angstrom": 1.76, "share_of_its_oxygens_on_Si": 0.38, "share_of_its_oxygens_on_Hf": 0.38}}, "Si_O_Si_bridges": 41, "oxygens_on_one_Si": 14, "O_O_bonds": 0}, "structure_from_the_learned_potentials": {"cell_angstrom": [10.5, 10.5, 28.0], "elements": "Si Si O O Si O O Si O Si Si Si O O O O Si Si O O O O Si O O O O O Si O Si O O O O O Si O Si O Si O O O O O O O O O Si O Si Si Si Si O Si O O O O O Si Si O O O O O O Si O Hf O Hf O O O O O O O O O Hf O Hf Hf O O O O O O Hf Hf O Hf Hf O O O O O O Hf Hf O Hf Hf Hf O O Hf O Hf O O Hf O Hf O O Hf Hf O Hf O O O O O O Hf O O O O Hf O Hf O O O Li Li O O Li Mo O O O Li Li Li O O O Mo", "tags": "01100001000110100010110101011010010101101011100000010111000111101101010122212111112121121221121211112112222111212221222222221211222111221122111111111111111111111", "positions_angstrom": [[4.136, 7.156, 6.254], [5.449, 0.731, 13.643], [5.842, 2.116, 12.778], [8.192, 3.64, 8.572], [0.783, 10.255, 5.906], [3.46, 0.611, 8.938], [5.888, 6.121, 8.472], [2.024, 7.593, 14.064], [10.328, 5.417, 7.85], [1.398, 2.364, 6.399], [1.23, 7.497, 5.825], [2.755, 0.056, 13.017], [7.27, 7.288, 10.966], [1.045, 3.868, 5.975], [2.904, 2.765, 10.241], [9.166, 0.664, 8.771], [3.33, 0.616, 7.33], [4.938, 7.411, 8.869], [1.988, 2.104, 17.231], [4.761, 0.127, 6.791], [5.741, 9.924, 12.852], [4.929, 5.783, 17.533], [5.347, 4.935, 7.45], [3.273, 0.316, 11.483], [4.253, 4.158, 8.359], [5.949, 0.835, 15.2], [7.31, 9.97, 7.007], [1.086, 6.415, 10.007], [8.744, 6.942, 10.587], [4.71, 5.647, 6.134], [8.674, 3.8, 10.093], [0.608, 2.029, 7.78], [0.932, 1.259, 5.27], [1.053, 0.888, 10.076], [3.703, 7.352, 7.812], [5.1, 4.193, 11.043], [5.804, 9.42, 7.075], [5.461, 2.141, 9.986], [8.674, 5.849, 15.95], [8.168, 1.87, 6.625], [10.428, 1.604, 9.186], [9.794, 10.191, 6.502], [0.788, 3.846, 15.364], [7.637, 3.165, 11.165], [1.627, 8.857, 10.942], [0.265, 6.257, 5.381], [1.03, 7.616, 7.454], [5.348, 8.243, 6.007], [2.071, 10.156, 6.924], [5.714, 8.797, 8.579], [7.937, 3.423, 6.998], [10.044, 2.905, 10.1], [8.584, 0.428, 7.249], [2.635, 1.125, 10.222], [4.357, 3.373, 9.785], [0.941, 7.517, 11.316], [6.418, 3.913, 6.822], [10.377, 4.962, 6.288], [2.784, 7.264, 5.397], [4.483, 7.375, 10.378], [9.837, 7.513, 11.66], [8.998, 5.295, 10.513], [9.02, 4.984, 14.645], [0.256, 6.779, 8.619], [6.08, 2.836, 11.366], [4.662, 9.218, 17.184], [2.973, 2.084, 6.701], [9.366, 7.464, 9.126], [0.846, 8.879, 5.054], [1.601, 6.874, 12.688], [8.918, 4.305, 6.044], [10.249, 4.006, 14.135], [3.624, 0.446, 22.882], [10.244, 7.444, 21.418], [6.11, 2.195, 21.118], [8.657, 5.618, 18.826], [6.108, 5.694, 21.125], [4.77, 7.61, 19.258], [4.608, 2.284, 17.19], [7.424, 4.029, 19.109], [3.77, 0.964, 13.923], [9.681, 0.433, 19.225], [0.859, 9.193, 21.126], [0.469, 0.468, 15.564], [0.857, 5.695, 21.131], [0.915, 7.533, 17.362], [9.983, 2.242, 17.377], [2.331, 2.195, 22.51], [5.779, 0.509, 17.152], [8.873, 3.943, 22.886], [8.834, 2.2, 20.922], [7.509, 5.153, 16.899], [7.101, 1.987, 17.677], [3.587, 2.202, 20.926], [7.122, 9.58, 17.771], [10.244, 3.944, 21.415], [3.319, 2.183, 18.815], [2.254, 7.488, 18.968], [0.874, 3.881, 17.362], [8.683, 2.359, 18.84], [6.109, 9.194, 21.123], [5.8, 7.226, 15.509], [10.02, 4.01, 19.216], [3.585, 9.192, 20.929], [3.622, 3.944, 22.884], [8.831, 5.693, 20.93], [2.33, 5.693, 22.515], [3.352, 9.262, 18.802], [7.488, 7.276, 18.836], [8.735, 8.993, 18.803], [2.33, 9.193, 22.513], [0.72, 0.463, 17.666], [8.873, 0.447, 22.876], [8.871, 7.444, 22.888], [7.579, 9.193, 22.511], [10.034, 7.349, 19.197], [10.247, 0.445, 21.409], [6.432, 3.943, 22.936], [3.582, 5.693, 20.928], [7.581, 2.195, 22.506], [3.622, 7.443, 22.883], [4.997, 0.445, 21.412], [6.434, 0.446, 22.936], [1.182, 3.943, 22.942], [3.324, 5.723, 18.794], [7.579, 5.693, 22.513], [0.909, 7.694, 15.234], [5.942, 3.888, 17.594], [1.184, 0.445, 22.936], [1.181, 7.446, 22.946], [6.431, 7.445, 22.938], [0.303, 4.205, 12.709], [4.736, 0.483, 19.158], [2.113, 0.474, 19.185], [4.993, 3.944, 21.411], [8.833, 9.19, 20.928], [4.751, 3.872, 19.256], [1.976, 9.315, 17.278], [0.859, 2.196, 21.123], [4.994, 7.442, 21.412], [2.253, 3.944, 18.968], [5.955, 7.669, 17.55], [10.01, 9.183, 17.327], [1.969, 5.718, 17.235], [3.201, 6.604, 14.69], [0.752, 4.508, 11.041], [9.528, 8.47, 14.987], [5.471, 5.862, 13.17], [1.275, 0.798, 12.98], [6.523, 8.768, 11.734], [10.276, 0.848, 14.033], [9.203, 10.059, 13.718], [2.638, 9.081, 13.667], [9.44, 2.435, 14.082], [3.411, 8.786, 10.784], [5.693, 6.2, 11.216], [3.942, 2.44, 15.365], [5.11, 4.246, 15.443], [9.912, 5.672, 17.105], [8.37, 7.386, 15.86], [4.897, 5.912, 14.76]]}, "structure_after_r2SCAN": {"cell_angstrom": [10.5, 10.5, 28.0], "elements": "Si Si O O Si O O Si O Si Si Si O O O O Si Si O O O O Si O O O O O Si O Si O O O O O Si O Si O Si O O O O O O O O O Si O Si Si Si Si O Si O O O O O Si Si O O O O O O Si O Hf O Hf O O O O O O O O O Hf O Hf Hf O O O O O O Hf Hf O Hf Hf O O O O O O Hf Hf O Hf Hf Hf O O Hf O Hf O O Hf O Hf O O Hf Hf O Hf O O O O O O Hf O O O O Hf O Hf O O O Li Li O O Li Mo O O O Li Li Li O O O Mo", "tags": "01100001000110100010110101011010010101101011100000010111000111101101010122212111112121121221121211112112222111212221222222221211222111221122111111111111111111111", "positions_angstrom": [[4.136, 7.156, 6.254], [5.524, 0.75, 13.561], [5.92, 2.1, 12.682], [8.192, 3.64, 8.572], [0.783, 10.255, 5.906], [3.46, 0.611, 8.938], [5.888, 6.121, 8.472], [2.149, 7.733, 13.988], [10.328, 5.417, 7.85], [1.398, 2.364, 6.399], [1.23, 7.497, 5.825], [2.866, 0.2, 12.988], [7.285, 7.318, 10.923], [1.045, 3.868, 5.975], [2.914, 2.786, 10.216], [9.166, 0.664, 8.771], [3.33, 0.616, 7.33], [4.938, 7.411, 8.869], [2.397, 2.39, 17.007], [4.761, 0.127, 6.791], [5.609, 9.916, 12.764], [5.358, 6.061, 17.374], [5.347, 4.935, 7.45], [3.331, 0.377, 11.441], [4.253, 4.158, 8.359], [6.228, 0.86, 15.026], [7.31, 9.97, 7.007], [1.104, 6.402, 9.992], [8.767, 6.974, 10.582], [4.71, 5.647, 6.134], [8.72, 3.831, 10.068], [0.608, 2.029, 7.78], [0.932, 1.259, 5.27], [1.055, 0.897, 10.073], [3.703, 7.352, 7.812], [5.135, 4.177, 11.011], [5.804, 9.42, 7.075], [5.499, 2.144, 9.914], [9.022, 6.151, 15.805], [8.168, 1.87, 6.625], [10.429, 1.605, 9.178], [9.794, 10.191, 6.502], [1.16, 4.179, 15.221], [7.69, 3.172, 11.13], [1.627, 8.866, 10.826], [0.265, 6.257, 5.381], [1.03, 7.616, 7.454], [5.348, 8.243, 6.007], [2.071, 10.156, 6.924], [5.714, 8.797, 8.579], [7.937, 3.423, 6.998], [10.083, 2.93, 10.075], [8.584, 0.428, 7.249], [2.63, 1.15, 10.199], [4.377, 3.362, 9.765], [0.97, 7.534, 11.277], [6.418, 3.913, 6.822], [10.377, 4.962, 6.288], [2.784, 7.264, 5.397], [4.53, 7.422, 10.397], [9.877, 7.512, 11.651], [9.006, 5.324, 10.5], [9.461, 5.434, 14.442], [0.256, 6.779, 8.619], [6.137, 2.833, 11.286], [5.063, 9.458, 17.002], [2.973, 2.084, 6.701], [9.386, 7.488, 9.122], [0.846, 8.879, 5.054], [1.678, 6.972, 12.662], [8.918, 4.305, 6.044], [10.586, 4.296, 14.006], [4.038, 0.732, 22.695], [10.658, 7.73, 21.232], [6.524, 2.481, 20.932], [9.012, 5.877, 18.664], [6.522, 5.98, 20.939], [5.2, 7.89, 19.07], [4.983, 2.515, 16.99], [7.806, 4.292, 18.936], [3.87, 1.078, 13.936], [10.079, 0.708, 19.045], [1.272, 9.478, 20.939], [0.793, 0.773, 15.442], [1.27, 5.981, 20.945], [1.288, 7.791, 17.273], [10.39, 2.536, 17.229], [2.745, 2.481, 22.324], [6.163, 0.759, 16.979], [9.286, 4.229, 22.7], [9.247, 2.486, 20.736], [7.92, 5.299, 16.681], [7.497, 2.245, 17.473], [4.0, 2.488, 20.74], [7.522, 9.849, 17.593], [10.657, 4.23, 21.228], [3.724, 2.457, 18.632], [2.673, 7.76, 18.841], [1.258, 4.18, 17.217], [9.063, 2.638, 18.652], [6.522, 9.479, 20.936], [6.072, 7.459, 15.267], [10.416, 4.303, 19.039], [3.998, 9.478, 20.743], [4.036, 4.23, 22.698], [9.244, 5.979, 20.743], [2.744, 5.979, 22.328], [3.781, 9.51, 18.62], [7.876, 7.537, 18.674], [9.108, 9.26, 18.63], [2.744, 9.479, 22.327], [1.114, 0.731, 17.503], [9.286, 0.733, 22.69], [9.285, 7.73, 22.702], [7.993, 9.479, 22.324], [10.437, 7.64, 19.03], [10.661, 0.731, 21.223], [6.845, 4.229, 22.749], [3.995, 5.979, 20.742], [7.995, 2.481, 22.32], [4.035, 7.729, 22.696], [5.41, 0.731, 21.225], [6.847, 0.732, 22.749], [1.595, 4.229, 22.755], [3.757, 6.009, 18.62], [7.993, 5.979, 22.326], [1.073, 7.868, 15.188], [6.315, 4.127, 17.367], [1.598, 0.731, 22.75], [1.595, 7.732, 22.759], [6.845, 7.731, 22.752], [0.618, 4.274, 12.557], [5.15, 0.752, 18.986], [2.523, 0.765, 18.996], [5.407, 4.23, 21.224], [9.247, 9.476, 20.741], [5.157, 4.131, 19.061], [2.351, 9.569, 17.132], [1.273, 2.482, 20.936], [5.408, 7.728, 21.226], [2.661, 4.209, 18.79], [6.414, 7.939, 17.273], [10.365, 9.462, 17.139], [2.354, 6.005, 17.11], [3.393, 6.818, 14.592], [0.962, 4.477, 10.845], [9.74, 8.897, 15.184], [5.587, 6.028, 12.992], [1.406, 0.997, 12.886], [6.176, 8.661, 11.536], [10.457, 1.179, 13.981], [9.299, 10.439, 13.813], [2.69, 9.229, 13.594], [9.682, 2.799, 14.158], [3.407, 8.839, 10.744], [5.783, 6.156, 11.077], [3.693, 2.493, 15.436], [5.404, 4.52, 15.323], [10.27, 5.985, 16.952], [8.529, 7.661, 15.916], [5.105, 6.143, 14.604]]}, "run_times": ["melt and quench of 2 cells with the learned potential PET-MAD, 64 runs (161 atoms): 2,026 to 5,312 s each on 4 vCPUs (AMD EPYC, Intel Xeon).", "r²SCAN relaxation, 128 runs (161 atoms): 101 to 1,311 s each on 16 vCPUs (AMD EPYC, Intel Xeon).", "HSE06 single point, 4 runs (161 atoms): 416 to 1,036 s each on 16 vCPUs (AMD EPYC, Intel Xeon)."]}